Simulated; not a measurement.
{"property": "capture of carriers at a defect's level", "host": "4H-SiC", "formula": "SiC", "space_group": "P6_3mc", "defect": "S on a site of Si", "symbol": "S_Si", "level": "(0/-1)", "lies_on": "the quasi-cubic site of Si", "series": ["Capture at the levels of S_Si in 4H-SiC", "Capture at the (0/-1) level of S_Si in 4H-SiC, alone and with a neighbouring defect", "Capture at the (0/-1) level of defects on a site of Si in 4H-SiC", "Capture at the (0/-1) level of S on a group-IV site, in several hosts"], "method": "Every value is calculated by DFT, and not measured, in our plane-wave PAW DFT code. Each is under its method's name: the screened hybrid HSE06; DD-r²SCAN, which is r²SCAN with a share of 1/ε∞ = 0.151 of unscreened exact exchange; the middle-range hybrid HISS; or plain r²SCAN, whose gap is too narrow. The cell has 160 sites, on r²SCAN's lattice, with a shifted 2×2×2 k-mesh and smooth cutoffs centred on 390 eV (HSE06, DD-r²SCAN, HISS and r²SCAN). Each charge's start came from a search of many sites, shapes and spins in r²SCAN and HSE06. HSE06 relaxed those starts. To find two states that a downhill path joins, one charge's structure is then given the other charge and relaxed. Each method relaxed both states at those spins, and followed each along the line through the minima, with closed shells kept unpolarised. Lower electronic states were searched for at both minima's structures, and not at the other points. The points take a looser SCF tolerance than the default, which moved a test's energy by under 0.2 meV. Where the carrier leaves its orbital on the defect, the difference of the two curves is extended as a straight line. Levels have Kumagai and Oba's correction (Phys. Rev. B 89, 195205), and count from that method's own band edges. The ions beyond the cell are added, as a second vibration that a point charge displaces, to the relaxation energies, Huang–Rhys factors, light, barriers and cross-sections. Cross-sections follow Alkauskas, Yan and Van de Walle (Phys. Rev. B 90, 075202), on each method's anharmonic curves. All take HSE06's electron–phonon coupling with the bands within 26 meV of the edge, uncorrected for the cell's charge, and a point charge's Sommerfeld factor at HSE06's harmonic mean mass. That analysis is by our own code. There is no spin–orbit coupling, dispersion term, vibrational entropy or narrowing of the gap by vibrations.", "lab_check": {"result": "This kind missed most of the marks that were set before it was compared with measurements. Only its levels passed. The figures are HSE06's, mostly for Si, Ge and GaN, and no gate oxide or silicon nitride was checked.", "levels": "Passed in HSE06 and DD-r²SCAN, and missed in the other two. 55 of 57 were found, and missed by 0.13 eV on average (10% of the gap), and by up to 0.67. DD-r²SCAN's missed by 0.13, HISS's by 0.18 and r²SCAN's by 0.28. Differences within a host missed by 0.14 eV, which is 90% of their mean size, though those over 0.2 eV had the right sign in 93% of pairs. The only three in oxides (Ga₂O₃ and ZnO) were all about 0.4 eV too shallow (34 to 71% of their depth). HSE06's gaps of GaN and AlN are 8% too narrow, and the other hybrids' 5 to 16% too wide. Oxides' gaps may be further off.", "relaxation_energies": "Missed. 20 were too large by 0.17 eV on average (53% of the measured mean), as an offset and not a factor, and the other hybrids' were larger still. In GaN about 0.07 eV of that comes from how the measured ones are defined. Changes within a host were good to 28%, and those over 0.1 eV had the right sign in 96% of pairs. Ten phonon energies were 37% too low, largely as they leave out the ions beyond the cell.", "light": "Missed. All 16 energies were too low, by 0.45 eV on average (17%; DD-r²SCAN's missed by 12% and HISS's by 11%) and by up to 1.3 in ZnO, though changes over 0.2 eV within a host all had the right sign. Ten widths in GaN were within 11% on average, but their order was unreliable.", "cross_sections": "Missed badly. 30 of 44 got a value. The 16 that release under three times their relaxation energy were off by a median factor of 10, and by up to 10⁵. The other 14 were off by a median factor of about 6,000, and by up to 10¹⁰ or more, nearly all too low, as were all 7 at attractive centres.", "barriers": "Missed. The cross-sections' own had a value for only 11, which missed by 0.02 eV on average, or as much as their size. Of the 16 classical barriers on the curves, 8 were under 0.1 eV, and the rest were 0.12 to 2.3 eV. So a high barrier or a small cross-section here doesn't show that the real capture is slow."}, "known_error": "A random sample, of 69 levels of 25 defects, was repeated in HSE06 in a cell about twice as large, at one k-point. In gaps over 2 eV the levels moved by 0.3% of the gap on average, the relaxation energies by 1.5% of their mean and the barriers by 5% of theirs. In narrower gaps those were 1.3%, 7% and 27%, the last mostly in a few cases. Cross-sections typically moved under twofold, but at worst by over 10⁵ (in Ge). By the later, fuller set of those repeats, about one in nine distances between the minima, and one in seven Huang–Rhys factors, moved by 10% or more. Searching 26 crossings in all coordinates changed their barriers by about 20% of their mean, and lowered 5 by over 0.1 eV. In a small cell, VASP's HSE06 repeated 172 sums of the two relaxation energies to 0.3% of their mean in the wider gaps, and to 0.5% in the narrower. In one more it ended in another electronic state, and was 55% higher. A barrier that rests on an extended curve is rough. Searching 47 defects again, with three times the random moves, found a state that was over 0.1 eV lower at 5 of their 154 stable charges (3%), all in oxides.", "definitions": "Q is the mass-weighted distance along the straight line from the higher charge's minimum (x = 0) to the lower's (x = 1). A charge's relaxation energy is its energy at the other's structure above its own minimum. Its phonon energy is from the cell's curvature along Q about that minimum, and its Huang–Rhys factor counts the phonons in its relaxation. A barrier on the curves is the least classical energy at which the two states meet, with the carrier at its band's edge. Tunnelling or a crossing off the line can make a real activation energy far lower, and a repulsive centre's field adds to it. Marcus's is (released − λ)²/4λ, for the mean relaxation energy λ, where the two are within twofold. A capture is inverted if it releases more than the final charge's relaxation energy. Light's energies are vertical ones, between the level and that band's edge. They're given where they lie in the gap and both charges keep the carrier on the defect, and don't show that it glows. A width is at half height, for a Gaussian. It takes one vibration along the line for all those in the cell, and so is narrower than they would give wherever soft and stiff ones both take part. A cross-section is for direct capture by many phonons alone, into one final structure, and is the coefficient over √(3kT/m), with the density-of-states mass. It leaves out capture through excited or hydrogen-like states, other vibrations, Auger capture and light, so a real one can be far larger. The carrier is taken to be in its band, though many oxides trap holes by themselves. A host's atom between the sites, with an empty site beside it, has sometimes just swung aside by about 1 Å, with its bonds whole. A small v is a vacancy.", "notes_with_values_in_HSE06_unless_they_name_another_method": ["Some of these results are doubtful; see the notes after them."], "band_gap_eV": {"HSE06": 3.14, "DD-r²SCAN": 3.5, "HISS": 3.68, "r²SCAN": 2.61}, "level_above_valence_band_eV": {"HSE06": 2.88, "DD-r²SCAN": 2.96, "HISS": 3.31, "r²SCAN": 2.36}, "distance_between_the_minima_u½Å": {"HSE06": 0.84, "DD-r²SCAN": 0.87, "HISS": 0.87, "r²SCAN": 0.85}, "longest_move_of_an_atom_Å": {"HSE06": 0.11, "DD-r²SCAN": 0.12, "HISS": 0.12, "r²SCAN": 0.12}, "part_of_each_relaxation_energy_from_ions_beyond_the_cell_eV": 0.09, "states": [{"charge": 0, "net_spin_μB": 0, "structure_in_HSE06": "One S lies 0.57 Å from a 4-fold site of Si, with 3 C at 1.79 Å.", "relaxation_energy_eV": {"HSE06": 0.52, "DD-r²SCAN": 0.54, "HISS": 0.59, "r²SCAN": 0.47}, "phonon_energy_meV": {"HSE06": 76, "DD-r²SCAN": 76, "HISS": 79, "r²SCAN": 72}, "Huang_Rhys_factor": {"HSE06": 6.4, "DD-r²SCAN": 6.8, "HISS": 7.1, "r²SCAN": 6.1}}, {"charge": -1, "net_spin_μB": 1, "structure_in_HSE06": "One S lies 0.58 Å from a 4-fold site of Si, with 3 C at 1.90 Å.", "relaxation_is_a_rough_one_from_an_extended_curve_in": "HSE06 and r²SCAN", "relaxation_energy_eV": {"HSE06": 0.46, "DD-r²SCAN": 0.5, "HISS": 0.53, "r²SCAN": 0.43}, "phonon_energy_meV": {"HSE06": 67, "DD-r²SCAN": 68, "HISS": 70, "r²SCAN": 64}, "Huang_Rhys_factor": {"HSE06": 6.3, "DD-r²SCAN": 6.8, "HISS": 7.0, "r²SCAN": 6.1}}], "electron_capture": {"reaction": "S_Si(0) + e⁻ → S_Si(-1)", "centre": "neutral", "energy_released_eV": {"HSE06": 0.26, "DD-r²SCAN": 0.54, "HISS": 0.37, "r²SCAN": 0.25}, "barrier_rests_on_an_extended_curve_in": "HSE06, DD-r²SCAN and r²SCAN", "barrier_on_the_curves_eV": {"HSE06": 0.02, "DD-r²SCAN": 0.0, "HISS": 0.01, "r²SCAN": 0.02}, "Marcus's_barrier_eV": {"HSE06": 0.03, "DD-r²SCAN": 0.0, "HISS": 0.02, "r²SCAN": 0.02}, "absorbed_light_that_frees_the_carrier_eV": {"HSE06": 0.78, "DD-r²SCAN": 1.08, "HISS": 0.96, "r²SCAN": 0.72}, "direct_multiphonon_cross_section_at_300_K_cm²": {"HSE06": 9.7e-15, "DD-r²SCAN": 2.2e-14, "HISS": 1.4e-14, "r²SCAN": 1.1e-14}, "its_range_among_the_hybrids_in_decades": 0.4, "in_HSE06": {"coupling_eV_per_u½Å": 0.13, "coupling_taken_at": "S_Si(-1)", "Sommerfeld_factor_at_300_K": 1.0, "coefficient_at_300_K_cm³_per_s": 1.9e-07, "cross_section_cm²": {"150 K": 1.4e-14, "450 K": 7.6e-15}, "its_activation_energy_near_300_K_eV": -0.02}}, "hole_capture": {"reaction": "S_Si(-1) + h⁺ → S_Si(0)", "centre": "attractive", "energy_released_eV": {"HSE06": 2.88, "DD-r²SCAN": 2.96, "HISS": 3.31, "r²SCAN": 2.36}, "barrier_rests_on_an_extended_curve_in": "HSE06 and r²SCAN", "barrier_on_the_curves_eV": {"HSE06": "over 2.5", "DD-r²SCAN": "over 2.5", "HISS": "over 2.5", "r²SCAN": "over 2.5"}, "Marcus's_barrier_eV": {"HSE06": "over 2.5", "DD-r²SCAN": "over 2.5", "HISS": "over 2.5", "r²SCAN": 2.02}, "emitted_light_eV": {"HSE06": 2.36, "DD-r²SCAN": 2.42, "HISS": 2.72, "r²SCAN": 1.89}, "its_width_at_0_K_eV": {"HSE06": 0.47, "DD-r²SCAN": 0.47, "HISS": 0.5, "r²SCAN": 0.43}, "absorbed_light_that_frees_the_carrier_eV": {"DD-r²SCAN": 3.46}, "doubts_on_the_cross_section": "In HSE06 the capture releases over three times its relaxation energy, where one vibration gives far too little, and other routes usually take over. An attractive centre often captures much faster through its hydrogen-like states.", "direct_multiphonon_cross_section_at_300_K_cm²": {"HSE06": "under 1e-24", "DD-r²SCAN": "under 1e-24", "HISS": "under 1e-24", "r²SCAN": "under 1e-24"}, "in_HSE06": {"coupling_eV_per_u½Å": 0.039, "coupling_taken_at": "S_Si(-1)", "Sommerfeld_factor_at_300_K": 13.0}}, "agreement_between_methods": {"the_level_lies": {"in the gap's upper half": "HSE06, DD-r²SCAN, HISS and r²SCAN"}, "the_lower_barrier_on_the_curves_is": {"the electron's": "HSE06, DD-r²SCAN, HISS and r²SCAN"}, "the_electron's_capture_is": {"not inverted": "HSE06, HISS and r²SCAN", "inverted": "DD-r²SCAN"}, "the_hole's_capture_is": {"inverted": "HSE06, DD-r²SCAN, HISS and r²SCAN"}, "range_of_λ_among_the_hybrids_as_percent_of_its_mean": 13}, "atoms_in_HSE06": {"orbital_that_takes_the_carrier": "By Löwdin's projections at x = 0.5 and one k-point, which can make like atoms differ, it has 20% on S1 (mostly s), 14% on C2 (mostly p), 14% on C3 (mostly p) and 14% on C1 (mostly p), and 9% on the half of the atoms that is furthest from the defect.", "bonds_and_near_distances_that_change_most_Å_from_0_to_-1": ["C2–S1 1.789 → 1.902", "C1–S1 1.789 → 1.901", "C3–S1 1.790 → 1.901", "Si3–C2 1.928 → 1.877", "Si2–C1 1.927 → 1.877", "C2–Si1 1.917 → 1.869"], "columns": "atom | place at x = 0, in Å from the defect's middle | move to x = 1, in Å | moments at x = 0 and 1, in μB | Bader charges likewise", "nearest_atoms": ["S1 | 0.00 0.00 0.00 | -0.01 -0.01 0.00 | 0.00 0.16 | 0.09 0.09", "C1 | -1.12 1.14 -0.81 | -0.08 0.07 -0.05 | 0.00 0.14 | -2.00 -2.19", "C2 | 0.43 -1.54 -0.81 | 0.02 -0.10 -0.05 | 0.00 0.14 | -2.00 -2.19", "C3 | 0.43 0.25 1.72 | 0.03 0.01 0.10 | 0.00 0.14 | -2.01 -2.20", "Si1 | 2.04 -2.38 -0.19 | -0.01 -0.01 -0.01 | 0.00 0.02 | 2.86 2.87", "Si2 | -1.06 1.15 -2.73 | -0.02 0.01 0.00 | 0.00 0.03 | 2.85 2.86", "Si3 | 0.47 -1.49 -2.73 | 0.00 -0.02 0.00 | 0.00 0.03 | 2.85 2.86"]}, "curves_in_HSE06": {"columns": "x | Q in u½Å | the cell's energy in eV above its own minimum, of S_Si(0) | of S_Si(-1). Brackets mark a point that the curve leaves out, as one charge's electrons are changing their state there or before it, and a dash one that wasn't obtained.", "points": ["-2.01 | -1.68 | 2.634 | –", "-1.53 | -1.29 | 1.429 | –", "-1.05 | -0.88 | 0.627 | (1.278)", "-0.55 | -0.46 | 0.159 | (0.780)", "0.00 | 0.00 | 0.000 | (0.360)", "0.25 | 0.21 | 0.030 | 0.207", "0.50 | 0.42 | 0.114 | 0.093", "0.75 | 0.63 | 0.249 | 0.023", "1.00 | 0.84 | 0.429 | 0.000", "1.61 | 1.35 | 1.029 | 0.139", "2.27 | 1.90 | 1.887 | 0.590", "2.98 | 2.50 | 3.004 | 1.380", "3.76 | 3.16 | (4.464) | 2.486"]}, "host_crystal": {"primitive_cell_Å": ["3.0779 0.0000 0.0000", "-1.5390 2.6655 0.0000", "0.0000 0.0000 10.0772"], "supercell_matrix": [[0, 4, 0], [2, -1, -1], [-5, -2, 0]], "nearest_image_Å": 12.3, "means_over_directions_in_r²SCAN": {"optical_permittivity": 6.64, "static_permittivity": 10.0, "mean_longitudinal_optical_phonon_meV": 121}, "masses_of_one_band_and_valley_in_HSE06": {"electron": {"density_of_states": 0.35, "harmonic_mean": 0.34}, "hole": {"density_of_states": 1.6, "harmonic_mean": 0.68}}}, "notes_on_the_results": {"notes_with_values_in_HSE06_unless_they_name_another_method": ["This S_Si(0) lies 0.04 eV above the lowest that was found at that charge. The level between the two charges' lowest states is at 2.92 eV from the valence band's edge."]}, "run_times": ["HSE06 relaxation and search for lower electronic states in our DFT code, 2 runs (160 atoms): 24 to 26 s each on one H200.", "HSE06 relaxation and search for lower electronic states in our DFT code (160 atoms): 22 s on one H100.", "HSE06 in our DFT code: both charges' relaxations, the points of both curves, and the searches for lower electronic states (160 atoms): 174 s on one H200.", "HSE06 relaxation of the perfect supercell, and band edges in the primitive cell, in our DFT code (160 atoms): 12 s on one H200.", "HSE06 electron–phonon couplings with the band edges in our DFT code (160 atoms): 99 s on one H200.", "DD-r²SCAN in our DFT code: both charges' relaxations, the points of both curves, and the searches for lower electronic states (160 atoms): 184 s on one H200.", "DD-r²SCAN relaxation of the perfect supercell, and band edges in the primitive cell, in our DFT code (160 atoms): 15 s on one H100.", "HISS in our DFT code: both charges' relaxations, the points of both curves, and the searches for lower electronic states (160 atoms): 212 s on one H200.", "HISS relaxation of the perfect supercell, and band edges in the primitive cell, in our DFT code (160 atoms): 33 s on one H200.", "r²SCAN in our DFT code: both charges' relaxations, the points of both curves, and the searches for lower electronic states (160 atoms): 811 s on 32 vCPUs (AMD EPYC).", "r²SCAN relaxation of the perfect supercell, and band edges in the primitive cell, in our DFT code (160 atoms): 17 s on 32 vCPUs (AMD EPYC)."]}